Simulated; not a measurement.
{"formula": "MgCo2V2O8", "space_group": "Pm", "property": "electric field gradients and quadrupole couplings", "method": {"name": "r²SCAN+U (U = 2.3 eV on Co and 1 eV on V)", "program": "dft", "known_error": "In our tests on 74 crystals, none a known magnet or with a U, 83 quadrupole couplings lay typically 10% from the measured ones, but small ones can be far off, and in four salts with nearly degenerate d orbitals Fe's Mössbauer splittings were mostly 1.6 to 3 times too large."}, "notes": ["The gradients are for atoms at rest. Vzz is the tensor's principal value of largest size. A coupling is the size of eQVzz/h, for the isotope's tabulated quadrupole moment Q (Stone, IAEA, INDC(NDS)-0833, 2021). A site's number counts its element's sites in the structure's order.", "The gradients are those of the magnetic state, whose order, uneven filling of the orbitals or slight distortion can give a site a gradient or an asymmetry that the structure's symmetry forbids. Where it makes a site's atoms differ, the largest is given. An NQR line leaves out the hyperfine field of that order, which would split it.", "The remaining notes are on the crystal's structure and ground state.", "The crystal's structure is within 0.1 Å of space group Amm2.", "In our tests on oxides, the gap in r²SCAN with a U missed measured ones by 0.5 eV on average, and was about as often too wide as too narrow.", "r²SCAN+U can choose the wrong magnetic order, or give one to a crystal that really has none.", "With a U, an order of the d orbitals can distort a crystal far more than it really does."], "caution": "The crystal's structure or ground state is in some doubt; see the notes after the results.", "values": {"sites": {"Mg": {"Vzz_1e21_V_per_m2": -2.52, "asymmetry": 0.71, "isotope": "25Mg", "quadrupole_coupling_size_MHz": 12.1, "highest_NQR_line_MHz": 3.36}, "Co": {"Vzz_1e21_V_per_m2": 9.18, "asymmetry": 0.25, "isotope": "59Co", "quadrupole_coupling_size_MHz": 93.2, "highest_NQR_line_MHz": 19.8}, "V1": {"Vzz_1e21_V_per_m2": 4.11, "asymmetry": 0.45, "Vzz_axis": "at 89° to its shortest bond (to O)", "isotope": "51V", "quadrupole_coupling_size_MHz": 5.16, "highest_NQR_line_MHz": 1.08}, "V2": {"Vzz_1e21_V_per_m2": -2.23, "asymmetry": 0.29, "Vzz_axis": "at 37° to its shortest bond (to O)", "isotope": "51V", "quadrupole_coupling_size_MHz": 2.81, "highest_NQR_line_MHz": 0.597}, "O1": {"Vzz_1e21_V_per_m2": 1.84, "asymmetry": 0.6, "isotope": "17O", "quadrupole_coupling_size_MHz": 1.14, "highest_NQR_line_MHz": 0.321}, "O2": {"Vzz_1e21_V_per_m2": 1.77, "asymmetry": 0.74, "isotope": "17O", "quadrupole_coupling_size_MHz": 1.09, "highest_NQR_line_MHz": 0.302}, "O3": {"Vzz_1e21_V_per_m2": -4.36, "asymmetry": 0.52, "isotope": "17O", "quadrupole_coupling_size_MHz": 2.7, "highest_NQR_line_MHz": 0.773}, "O4": {"Vzz_1e21_V_per_m2": -4.43, "asymmetry": 0.49, "isotope": "17O", "quadrupole_coupling_size_MHz": 2.75, "highest_NQR_line_MHz": 0.79}, "O5": {"Vzz_1e21_V_per_m2": -4.14, "asymmetry": 0.76, "isotope": "17O", "quadrupole_coupling_size_MHz": 2.56, "highest_NQR_line_MHz": 0.705}, "O6": {"Vzz_1e21_V_per_m2": -2.36, "asymmetry": 0.29, "isotope": "17O", "quadrupole_coupling_size_MHz": 1.46, "highest_NQR_line_MHz": 0.431}}}, "structure": {"cell": {"a": 5.134, "b": 6.327, "c": 5.16, "beta": 113.72}, "sites": [["Mg", "1a", 0, 0, 0], ["Co", "2c", 0.3364, 0.2573, 0.6582], ["V", "1a", 0.6822, 0, 0.3121], ["V", "1b", 0.982, 0.5, 0.0154], ["O", "1a", 0.0602, 0, 0.4213], ["O", "1a", 0.5731, 0, 0.9353], ["O", "1b", 0.1164, 0.5, 0.3783], ["O", "1b", 0.6186, 0.5, 0.8842], ["O", "2c", 0.0953, 0.2756, 0.9002], ["O", "2c", 0.566, 0.2089, 0.4245]], "relaxed_in": "r²SCAN+U (U = 2.3 eV on Co and 1 eV on V)", "starting_structure": "a calculated one from the Materials Project"}, "ground_state": {"method": "r²SCAN+U", "program": "dft", "energy_above_hull_meV_per_atom": 84, "magnetic_order": "ferromagnetic", "kind_of_order_is_decided_in_this_method": false}, "notes_on_the_results": {"notes": ["By Löwdin's projections, V1's d orbitals hold 3.31 electrons, and dxy + dx²−y² − (dxz + dyz)/2 − dz² is +0.16, with z along the axis of Vzz; V2's d orbitals hold 3.21 electrons, and dxy + dx²−y² − (dxz + dyz)/2 − dz² is −0.10, with z along the axis of Vzz. These counts move charge from anions to cations, so they compare only between sites with like neighbours, and to about 0.03 electron. A positive imbalance makes Vzz more positive, but uneven p orbitals, which aren't counted, often outweigh it.", "The remaining notes are on the crystal's structure and ground state.", "The crystal's relaxation began in space group Amm2 with 13 atoms in the primitive cell, and didn't keep that symmetry.", "Another structure of this formula, one from the Materials Project in space group C2/m, lies 65 meV per atom below the crystal.", "The magnetic order is undecided, since the lowest states are too close to rank with confidence.", "The gap depends on the order: in r²SCAN+U and on the same k-points, another state, with opposed spins and no net moment, has a gap that is 0.06 eV wider.", "The electrons with a U may settle in several states, and this is the lowest that a search found in this cell."]}, "run_times": {"this_property": ["r²SCAN+U single point with electric field gradients (13 atoms, 320 k-points, spin-polarised): 34 s on 16 vCPUs (AMD EPYC).", "r²SCAN+U single point (13 atoms, 320 k-points, spin-polarised): 49 s on 16 vCPUs (AMD EPYC).", "Together these used 22 vCPU-minutes."]}}